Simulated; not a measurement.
{"material": "amorphous Al₈₈Ti₁₂ oxide", "family": "amorphous high-κ oxides", "design": {"base": "Al", "second": "Ti", "second_percent": 12, "third": null, "third_percent": 0, "fourth": null, "fourth_percent": 0, "nitrogen": 0}, "nominal_atomic_percent": {"Al": 34.38, "O": 60.94, "Ti": 4.69}, "method": "One cell of this glass, which learned potentials quenched from the melt and DFT then relaxed. One cell's values scatter about the glass's. Springs kept the hot anions from pairing. So fast a quench leaves more disorder than a real glass has, and the composition may really crystallise or unmix. VASP then calculated the cells in r²SCAN+rVV10 at one k-point, without spin. A cell counts as relaxed if no force is over 0.15 eV/Å. A learned potential proposes how the ions follow a strain or a field, and directions in which it slides are pinned. That can leave one cell's modulus a fifth too high. The moduli are Voigt's averages, an upper bound. Neighbours are counted within 1.32 times the cation's usual distance to its three nearest anions, and their means are over the cations. The mean bond length averages each kind of bond's median. The formation energy is from the elements' crystals and molecules, whose runs had their own cutoff and k-meshes, with no correction. The electrons' responses are plain r²SCAN's. The spectrum is of independent electrons on a finer mesh, with the empty bands raised by HSE06's shift. Tauc's line is fitted where α is 30,000 to 200,000 per cm, and no gap is given where it ends well below the cells' lowest transitions. The index is at 633 nm, from ε∞ in a finite field, with that spectrum's dispersion.", "check_against_measurements": {"summary": "Against measurements on dense films and bulk glasses of oxides and oxynitrides, this method's mean error, and its root-mean-square error in a change, were: density 1% low and 5% (45 cases); Young's modulus 18% low and 21% (29 cases); index 1% high and 3% (34 cases); dielectric constant κ 3% low and 37% (76 cases); Tauc gap 13% low and 23% (31 cases, and 1 with no value). Over amorphous materials of all sorts, they were 1% high and 2% for 50 bond lengths, and 1% high and 13% for 53 coordination numbers. No formation energy or thermal conductivity was compared.", "properties": {"density": {"bar": "met", "least_change_taken_as_resolved": "12%"}, "Young's modulus": {"bar": "missed, with an error in a change of 21% (23% among films), against a bar of 11% and 64% for predicting no change", "least_change_taken_as_resolved": "26%"}, "refractive index": {"bar": "missed, with an error in a change of 4.1% among films, against a bar of 3.5% and 19% for predicting no change", "least_change_taken_as_resolved": "7%"}, "dielectric constant κ": {"bar": "missed, with an error in a change of 37% (45% among films), against a bar of 15% and 90% for predicting no change", "least_change_taken_as_resolved": "57%"}, "Tauc gap": {"bar": "missed, with an error in a change of 23%, against a bar of 9% and 39% for predicting no change", "least_change_taken_as_resolved": "26%"}, "mean bond length": {"bar": "missed, with an error in a change of 2.7% among films, against a bar of 2% and 22% for predicting no change", "least_change_taken_as_resolved": "4%"}, "mean coordination number": {"bar": "missed, with an error in a change of 13% (15% among films), against a bar of 10% and 69% for predicting no change", "least_change_taken_as_resolved": "17%"}}}, "atoms_in_the_cell": {"Al": 34, "O": 59, "Ti": 4}, "density_g_per_cm3": 3.368, "youngs_modulus_gpa": 174.589, "mean_coordination": 4.789, "mean_bond_length_angstrom": 1.825, "formation_energy_ev_per_atom": -3.249, "bulk_modulus_gpa": 117.718, "shear_modulus_gpa": 69.679, "failures": [], "structure_from_the_learned_potential": {"cubic_cell_side_angstrom": 10.068, "positions_angstrom": {"Al": [[8.52, 7.731, 7.998], [9.877, 8.625, 0.242], [0.621, 3.058, 4.487], [5.489, 1.045, 3.144], [6.196, 6.178, 9.435], [3.35, 8.599, 3.331], [9.082, 7.887, 5.298], [0.204, 2.409, 6.975], [6.016, 3.361, 0.614], [7.582, 7.203, 1.864], [5.641, 7.707, 6.808], [0.774, 0.336, 8.454], [8.041, 0.013, 2.618], [7.508, 2.608, 5.368], [2.908, 8.548, 9.49], [4.775, 5.735, 2.183], [7.956, 0.386, 7.855], [3.06, 2.952, 7.176], [5.96, 9.29, 0.327], [3.45, 3.002, 1.462], [4.766, 3.404, 4.412], [1.168, 0.127, 5.201], [0.477, 5.521, 6.619], [6.935, 5.712, 4.372], [4.359, 0.478, 5.983], [8.955, 2.88, 1.692], [1.113, 3.711, 9.172], [2.354, 8.128, 6.49], [9.766, 5.488, 3.213], [7.159, 9.89, 5.307], [5.052, 1.264, 9.006], [9.262, 5.464, 0.091], [5.737, 4.753, 6.709], [3.38, 5.939, 8.096]], "O": [[5.125, 5.403, 8.197], [6.376, 7.588, 0.585], [8.666, 8.645, 1.606], [6.311, 6.459, 2.93], [3.58, 7.078, 2.357], [9.496, 3.542, 0.094], [1.439, 2.081, 8.443], [8.618, 6.31, 4.308], [4.265, 9.653, 9.878], [1.205, 6.279, 2.7], [8.921, 1.879, 8.2], [9.867, 3.733, 2.992], [0.992, 1.385, 3.967], [3.245, 4.743, 1.48], [5.596, 9.259, 5.951], [1.941, 9.443, 2.735], [4.67, 2.656, 2.699], [9.253, 2.853, 5.488], [4.5, 2.394, 0.211], [7.272, 3.044, 1.702], [7.258, 3.865, 6.837], [2.725, 4.224, 8.398], [9.276, 1.174, 2.075], [4.301, 3.888, 6.149], [1.933, 9.055, 8.109], [3.455, 6.829, 9.665], [2.993, 7.464, 4.76], [1.023, 5.287, 0.017], [0.022, 4.173, 7.702], [1.738, 2.866, 5.97], [2.821, 9.788, 5.683], [4.682, 9.611, 3.39], [1.898, 2.297, 1.47], [5.634, 5.086, 0.757], [6.514, 0.143, 8.939], [6.481, 2.703, 9.064], [9.178, 9.372, 8.709], [0.763, 0.16, 0.23], [9.257, 7.116, 9.512], [1.509, 7.954, 0.501], [4.128, 1.473, 7.504], [6.089, 6.279, 5.797], [0.682, 8.469, 5.332], [1.928, 6.385, 7.053], [7.171, 1.164, 3.963], [6.474, 0.207, 1.714], [0.347, 0.647, 6.674], [7.208, 1.205, 6.438], [8.087, 8.899, 6.562], [7.708, 5.152, 9.293], [6.749, 7.426, 8.171], [4.122, 4.991, 3.803], [8.128, 8.957, 4.096], [4.858, 1.697, 4.863], [8.755, 5.859, 1.746], [9.275, 6.717, 6.733], [3.97, 7.601, 7.285], [6.535, 3.947, 4.504], [0.951, 5.053, 4.853]], "Ti": [[1.101, 0.786, 2.007], [2.195, 6.294, 0.982], [7.993, 3.464, 8.489], [2.528, 5.947, 3.999]]}}, "structure_relaxed_by_dft": {"cubic_cell_side_angstrom": 10.041, "positions_angstrom": {"Al": [[8.508, 7.689, 7.977], [9.84, 8.579, 0.244], [0.543, 3.038, 4.473], [5.497, 1.12, 3.153], [6.207, 6.155, 9.408], [3.391, 8.61, 3.173], [9.104, 7.867, 5.287], [0.184, 2.388, 6.965], [6.013, 3.378, 0.57], [7.586, 7.179, 1.864], [5.633, 7.691, 6.786], [0.762, 0.285, 8.367], [8.018, 0.006, 2.613], [7.397, 2.573, 5.354], [2.825, 8.502, 9.509], [4.757, 5.808, 2.164], [7.921, 0.373, 7.877], [2.991, 2.905, 7.191], [5.896, 9.241, 0.346], [3.416, 3.037, 1.42], [4.695, 3.472, 4.41], [1.176, 0.163, 5.152], [0.44, 5.407, 6.628], [6.936, 5.725, 4.368], [4.391, 0.505, 5.875], [8.843, 2.864, 1.718], [1.171, 3.535, 9.38], [2.405, 8.158, 6.403], [9.802, 5.469, 3.253], [7.185, 9.849, 5.307], [5.047, 1.269, 8.968], [9.273, 5.42, 0.112], [5.703, 4.736, 6.687], [3.382, 5.863, 8.016]], "O": [[5.121, 5.359, 8.199], [6.393, 7.559, 0.57], [8.642, 8.629, 1.596], [6.302, 6.475, 2.936], [3.743, 7.269, 2.063], [9.401, 3.493, 0.132], [1.465, 2.02, 8.37], [8.608, 6.33, 4.3], [4.206, 9.601, 9.845], [1.393, 6.176, 2.91], [8.922, 1.835, 8.226], [9.797, 3.706, 2.969], [1.023, 1.411, 3.884], [3.319, 4.775, 1.448], [5.606, 9.238, 5.945], [2.004, 9.528, 2.579], [4.464, 2.636, 2.777], [9.168, 2.793, 5.485], [4.517, 2.373, 0.244], [7.146, 2.964, 1.765], [7.196, 3.821, 6.818], [2.677, 4.195, 8.404], [9.251, 1.159, 2.017], [4.193, 3.965, 6.137], [1.87, 8.913, 8.067], [3.298, 6.771, 9.54], [3.075, 7.563, 4.647], [1.031, 5.195, 0.142], [0.001, 4.117, 7.757], [1.702, 2.846, 5.938], [2.801, 9.856, 5.738], [4.559, 9.77, 3.57], [1.807, 2.458, 1.113], [5.665, 5.094, 0.773], [6.48, 0.127, 8.951], [6.487, 2.681, 9.034], [9.144, 9.323, 8.693], [0.796, 0.144, 0.176], [9.255, 7.062, 9.478], [1.449, 7.901, 0.581], [4.146, 1.491, 7.459], [6.078, 6.264, 5.793], [0.74, 8.45, 5.269], [2.05, 6.201, 6.638], [7.193, 1.161, 3.948], [6.399, 0.149, 1.767], [0.308, 0.622, 6.617], [7.223, 1.166, 6.45], [8.089, 8.827, 6.54], [7.707, 5.113, 9.28], [6.74, 7.384, 8.142], [3.999, 5.076, 3.813], [8.165, 8.95, 4.088], [5.046, 1.824, 4.95], [8.803, 5.87, 1.773], [9.335, 6.705, 6.743], [3.953, 7.535, 7.215], [6.478, 3.989, 4.479], [0.736, 4.94, 4.888]], "Ti": [[1.116, 0.868, 1.889], [2.22, 6.275, 1.052], [8.012, 3.448, 8.452], [2.469, 5.908, 4.452]]}}, "run_times": ["melt and quench on the learned potential PET-MAD-S 1.6, 4 runs (100 atoms): 3,130 to 3,321 s each on 4 vCPUs (Intel Xeon).", "r²SCAN+rVV10 relaxation in VASP, 6 runs (97 to 100 atoms): 308 to 1,126 s each on 16 vCPUs (AMD EPYC).", "r²SCAN response to a field in VASP, 4 runs (97 to 100 atoms): 614 to 1,057 s each on 16 vCPUs (AMD EPYC, Intel Xeon).", "r²SCAN+rVV10 force constants in VASP, 4 runs (97 to 100 atoms): 489 to 650 s each on 16 vCPUs (AMD EPYC, Intel Xeon).", "r²SCAN+rVV10 elastic constants in VASP, 6 runs (97 to 100 atoms): 659 to 1,119 s each on 16 vCPUs (AMD EPYC, Intel Xeon).", "HSE06 levels in VASP, 4 runs (97 to 100 atoms): 71 to 108 s each on 16 vCPUs (AMD EPYC, Intel Xeon).", "r²SCAN optical spectrum in VASP, 4 runs (97 to 100 atoms): 251 to 524 s each on 16 vCPUs (AMD EPYC, Intel Xeon).", "melt and quench on the learned potential PET-MAD-S 1.6 (with VASP's single points, to correct its pressure), 2 runs (97 atoms): 5,460 to 5,465 s each on 4 vCPUs (AMD EPYC)."]}